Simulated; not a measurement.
{"formula": "CeS", "space_group": "Fm-3m", "property": "the elastic constants, and the bulk, shear and Young's moduli", "method": {"name": "small strains, starting from the crystal as relaxed in SCAN", "program": "VASP 6.6.1", "run_in": "SCAN", "as_run": ["VASP strained the relaxed crystal, in SCAN."], "in_general": "The cell is strained slightly along each independent direction, its atoms are relaxed, and the elastic constants are read from the stresses, in the ground state's own method and magnetic order. The moduli are Hill's means for a dense polycrystal at 0 K. They say how a perfect crystal gives at first, and nothing of when it yields or breaks. Our DFT code, VASP or ABINIT gives the forces and stresses, and our own scripts fit the constants to them. Outside our DFT code they also relax the atoms, and they correct VASP's stress for its cutoff.", "caveats": ["The ground state's runs didn't search the filling of the open d or f shell, so a state of lower energy, perhaps with a gap, may have been missed."]}, "notes": ["VASP strained the relaxed crystal, in SCAN."], "caution": "Some of these results are doubtful; see the notes after them.", "structure": {"cell": {"a": 5.779}, "sites": [["Ce", "4a", 0, 0, 0], ["S", "4b", 0.5, 0.5, 0.5]], "relaxed_in": "SCAN", "starting_structure": "a measured one from the Crystallography Open Database"}, "values": {"bulk_modulus_in_GPa": 74, "shear_modulus_in_GPa": 46, "Young's_modulus_in_GPa": 114}, "notes_on_the_results": {"notes": ["Elastic constants in GPa (atoms relaxed under strains of about 2%, averaged over magnetic domains): C₁₁ = 201, C₁₂ = 10.9, C₄₄ = 26.8.", "A polycrystal, by Hill's mean: bulk modulus 74.4 GPa, shear modulus 45.9 GPa, Young's modulus 114 GPa, Poisson's ratio 0.24. The crystal is so anisotropic that the mean is only a rough guide, since Reuss's and Voigt's bounds put the shear modulus between 37.6 and 54.2 GPa."]}, "run_times": {"this_calculation": ["The learned potential PET-OMat, finite-difference Hessian to precondition DFT's relaxation, 5 runs (8 atoms): 1 to 13 s each on 4 vCPUs (Intel Xeon), summing to 30 s.", "VASP, SCAN relaxation in a fixed cell for the elastic constants, 5 runs (8 atoms, 12×12×12 k-mesh, spin-polarised): from 20 min (1 step) to 2.0 h (4 steps) on 32 vCPUs, summing to 4.8 h.", "Together these used 153 vCPU-hours."]}}